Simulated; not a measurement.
{"kind": "a ferroelectric domain wall's energy and its barrier to moving", "material": "ZnSe", "phase": "wurtzite (P6₃mc), whose non-polar parent has flat hexagonal layers. That phase is assumed, and needn't be the stable one, nor switch in practice", "condition": "a bulk crystal strained across its polar axis, by +3% in both directions, with c relaxed, as in a film", "wall": "180° wall on (31-40), an IDB* with a kink every 3½ cells, whose step moves those kinks", "method": "Plane-wave PAW DFT at 0 K, with no applied field and no zero-point energy, in our DFT code, whose builds are named with the runs below. The main method is r²SCAN+rVV10, on whose forces the structures were relaxed. The periodic cell has 140 sites and two walls, and is 34 Å long. Its first two vectors are the single domain's, and its third was free, under that domain's own stress, so that the energies are enthalpies. The two domains were joined at a plane and relaxed, from 3 starts. The learned potential PET-MAD then relaxed 15 shaken or shifted copies of one wall, and DFT tried 1 of the other forms that it found. The step is a climbing elastic band of 7 images, on which one wall moves by 0.98 Å to its next like place, everywhere at once. PET-MAD relaxed 4 starting paths, and DFT 2 of them, with steps that the potential proposed. All that was done again in r²SCAN and PBEsol, each from its own relaxed crystal. The values in LDA and HSE06 are single points on the main method's structures, stretched to each one's own lattice, which tend to agree better than separate relaxations would. Our DFT code's energies are on a 3×2×1 k-mesh through Γ, where the relaxations had it shifted, at a cutoff of 450 eV (300 in HSE06). Its search for lower electronic states was on for each of those points, which were closed shells, without spin. A real wall moves far more easily, by small nuclei and with the help of heat.", "numerical_checks": "In a few early wurtzites and PbTiO₃, VASP's wall energies and barriers on the same structures lay within 3% of these. In 19 walls a search three times as wide changed no energy by over 0.1%, and lowered no barrier by over 3.4 mJ/m² (7%). In short cells of 17 wurtzites and PbTiO₃ the RPA's wall energies lay 3 to 14% over r²SCAN's, and its barriers within 9%. In AgI, CuI and CuBr its energies were 25 to 290% higher, and its barriers up to 41%. In nine fluorites its energies lay within 3%, but for the Pbca wall's, which were about 10 mJ/m² (35 to 71%) lower, and its barriers were up to 54% higher. In longer cells GaN's values moved by under 1%, and the energy and barrier of PbTiO₃'s 90° wall by 1.5 and 11%.", "series": ["The 180° wall on (31-40), an IDB* with a kink every 3½ cells, whose step moves those kinks, in bulk ZnSe that is strained across its polar axis, changing the biaxial strain"], "lab_check": "No measured barrier or binding energy was found, nor any directly measured wall energy, so those are unchecked. The main method met five of six marks on walls' structure and gap, which were set beforehand. At GaN's (10-10) wall one domain's Ga layers lie 7.5 pm along c from the other's N layers, against a measured 8 ± 1 (7% less), and the wall expands by 4.7 pm, against 0 ± 4, which is the miss (1.7% of the planes' spacing; Labat et al., doi:10.1021/acsnano.5b03857). That plane is lower than (11-20), as is seen. The gap there is unchanged within 0.4%, where luminescence suggests a fall of 0.55% (arXiv:1607.04036). That met its mark only barely, so small changes of a gap shouldn't be trusted. In GaN with 31% Sc, the steps between facing columns are 2% larger for the metals, and 15% smaller for N, than those imaged in a film that its authors modelled at that share (arXiv:2312.08645).", "wall_energy_mJ_per_m2": {"r²SCAN+rVV10": 127.8, "r²SCAN": 114.4, "PBEsol": 114.0, "LDA": 131.9, "HSE06": 104.4}, "barrier_to_one_step_mJ_per_m2": {"r²SCAN+rVV10": 51.3, "r²SCAN": 51.3, "PBEsol": 52.5, "LDA": 56.1, "HSE06": 50.0}, "agreement": "The methods agree on the sign of the wall's energy, and span 21% of the largest value. The methods agree on the sign of the barrier, and span 11% of the largest value.", "frame": "The wall lies in the xy plane, with the domain A above it and B below, and a step moves it upwards, so that B grows. From the non-polar parent, A's cations are shifted against its anions towards +x, and B's towards −x, and at a 90° wall both towards +z as well. A row is a line of atoms along x.", "in_r²SCAN+rVV10": {"single_domain": {"lattice_Å": {"a": 4.101, "c": 6.433}, "tensile_stress_GPa": {"a": 3.7, "c": 0.0}, "change_of_polarisation_as_the_wall_passes_by_Berry_phases_µC_per_cm2": 109.5}, "expansion_across_the_wall_pm": 10, "offset_of_A's_cation_lattice_from_B's_along_x_and_y_pm": [107, 0], "rows_across_the_wall": {"columns": "element, height above the wall (Å), shift along x (Å) from the middle of its three anions in the basal plane and the two along c", "rows": ["Zn -8.0 -0.761", "Zn -7.7 -0.760", "Zn -7.1 -0.760", "Zn -6.7 -0.759", "Zn -6.1 -0.763", "Zn -5.7 -0.758", "Zn -5.1 -0.766", "Zn -4.8 -0.761", "Zn -4.1 -0.765", "Zn -3.8 -0.752", "Zn -3.1 -0.757", "Zn -2.8 -0.741", "Zn -2.1 -0.686", "Zn -1.8 -0.744", "Zn -1.1 -0.690", "Zn -0.8 -0.670", "Zn -0.2 -0.677", "Zn 0.2 0.677", "Zn 0.8 0.670", "Zn 1.1 0.690", "Zn 1.8 0.744", "Zn 2.1 0.686", "Zn 2.8 0.741", "Zn 3.1 0.757", "Zn 3.8 0.752", "Zn 4.1 0.765", "Zn 4.8 0.761", "Zn 5.1 0.766", "Zn 5.7 0.758", "Zn 6.1 0.763", "Zn 6.7 0.759", "Zn 7.1 0.760", "Zn 7.7 0.760", "Zn 8.0 0.760", "Zn 8.7 0.760"]}, "bonds_and_charges": {"about": "An ion's neighbours are the counter-ions within 1.27 times the mean of its three shortest bonds.", "in_a_domain": {"Zn": {"ions_by_number_of_neighbours": {"4": 2}, "shortest_mean_longest_bond_Å": [2.456, 2.479, 2.487], "least_and_most_Bader_charge": [0.85, 0.85]}, "Se": {"least_and_most_Bader_charge": [-0.85, -0.85]}}, "within_2.9_Å_of_the_wall": {"Zn": {"ions_by_number_of_neighbours": {"4": 12}, "shortest_mean_longest_bond_Å": [2.456, 2.481, 2.537], "least_and_most_Bader_charge": [0.85, 0.85]}, "Se": {"least_and_most_Bader_charge": [-0.86, -0.84]}}, "the_same_at_the_top_of_the_step": {"Zn": {"ions_by_number_of_neighbours": {"3": 1, "4": 11}, "shortest_mean_longest_bond_Å": [2.434, 2.478, 2.537], "least_and_most_Bader_charge": [0.85, 0.86]}, "Se": {"least_and_most_Bader_charge": [-0.91, -0.84]}}}, "step": {"wall's_area_in_the_cell_Å2": 95.1, "images'_energies_meV": [0, 129, 304, 251, 180, 251, 304, 128, 0], "share_of_the_step's_dipole_by_formal_charges": [0.0, 0.1, 0.29, 0.41, 0.5, 0.6, 0.7, 0.9, 1.0], "furthest_move": "Zn, by 1.10 Å", "order": "The cell's 2 moving rows go one after another.", "field_that_would_tilt_every_image_below_the_start_to_first_order_MV_per_cm": 20.0}}, "in_r²SCAN": {"lattice_Å": {"a": 4.12, "c": 6.463}, "tensile_stress_GPa": {"a": 3.6, "c": 0.0}, "change_of_polarisation_as_the_wall_passes_by_Berry_phases_µC_per_cm2": 108.8}, "in_PBEsol": {"lattice_Å": {"a": 4.096, "c": 6.419}, "tensile_stress_GPa": {"a": 3.5, "c": 0.0}, "change_of_polarisation_as_the_wall_passes_by_Berry_phases_µC_per_cm2": 110.0}, "band_edges": {"about": "On the k-mesh, with the potentials lined up in the middles of the domains.", "r²SCAN+rVV10": {"gap_of_a_single_domain_eV": 1.718, "gap_of_the_cell_with_walls_eV": 1.706, "shifts_of_its_valence_and_conduction_edges_eV": [0.03, 0.01]}, "HSE06": {"gap_of_a_single_domain_eV": 2.14, "gap_of_the_cell_with_walls_eV": 2.126, "shifts_of_its_valence_and_conduction_edges_eV": [0.03, 0.01]}}, "structure_in_r²SCAN+rVV10": {"about": "The atoms within 5.5 Å of the plane where the domains were joined, in Å.", "cell": [[6.433, 0.0, 0.0], [0.0, 14.785, 0.0], [0.0, 8.537, 34.672]], "atoms": ["Zn 2.671 -1.267 -5.152", "Se 0.217 -1.258 -5.124", "Zn -0.542 7.281 -4.807", "Se 3.435 7.264 -4.811", "Zn 2.671 9.539 -4.161", "Se 0.217 9.551 -4.137", "Zn -0.537 3.298 -3.810", "Se 3.440 3.292 -3.839", "Zn 2.676 5.556 -3.165", "Se 0.222 5.573 -3.166", "Zn -0.531 -0.682 -2.813", "Se 3.445 -0.702 -2.857", "Zn 2.655 1.560 -2.266", "Se 0.188 1.593 -2.166", "Zn -0.532 10.131 -1.826", "Se 3.445 10.104 -1.866", "Zn 2.654 12.363 -1.270", "Se 0.188 12.401 -1.169", "Zn -0.550 6.208 -0.903", "Se 3.412 6.122 -0.868", "Zn 2.662 8.384 -0.269", "Se 0.194 8.436 -0.180", "Zn 0.545 2.177 0.272", "Se 3.013 2.125 0.182", "Zn 3.756 4.352 0.905", "Se -0.206 4.439 0.871", "Zn 0.553 12.983 1.271", "Se 3.018 12.944 1.171", "Zn 3.739 0.429 1.828", "Se -0.238 0.456 1.868", "Zn 0.551 9.001 2.267", "Se 3.018 8.967 2.168", "Zn 3.737 11.242 2.816", "Se -0.239 11.263 2.859", "Zn 0.530 5.004 3.167", "Se 2.984 4.987 3.168", "Zn 3.744 7.263 3.812", "Se -0.234 7.268 3.840", "Zn 0.535 1.022 4.164", "Se 2.989 1.009 4.139", "Zn 3.748 3.280 4.809", "Se -0.229 3.296 4.813", "Zn 0.535 11.827 5.154", "Se 2.989 11.818 5.127"]}, "run_times": ["r²SCAN+rVV10 relaxation of the unit cell in our DFT code, with starts or steps proposed by the learned potential PET-MAD, and its Berry phases, 2 runs (4 atoms): 87 to 141 s each on 8 vCPUs (Intel Xeon).", "r²SCAN+rVV10 relaxations and elastic bands of a clean wall in our DFT code, with starts or steps proposed by the learned potential PET-MAD (140 atoms): 4,612 s on 16 vCPUs (Intel Xeon).", "r²SCAN+rVV10 single points in our DFT code, with a search for lower electronic states (140 atoms): 232 s on 16 vCPUs (AMD EPYC).", "LDA relaxation of the unit cell in our DFT code, with starts or steps proposed by the learned potential PET-MAD, and its Berry phases, 2 runs (4 atoms): 85 to 88 s each on 8 vCPUs (Intel Xeon).", "LDA single points in our DFT code, with a search for lower electronic states (140 atoms): 1,032 s on 16 vCPUs (Intel Xeon).", "HSE06 relaxation of the unit cell in our DFT code, with starts or steps proposed by the learned potential PET-MAD, 2 runs (4 atoms): 32 to 44 s each on 8 vCPUs (AMD EPYC, Intel Xeon).", "HSE06 single points in our DFT code, with a search for lower electronic states (140 atoms): 10,146 s on 16 vCPUs (Intel Xeon).", "r²SCAN relaxation of the unit cell in our DFT code, with starts or steps proposed by the learned potential PET-MAD, and its Berry phases, 2 runs (4 atoms): 35 to 72 s each on 8 vCPUs (AMD EPYC, Intel Xeon).", "r²SCAN relaxations and elastic bands of a clean wall in our DFT code, with starts or steps proposed by the learned potential PET-MAD (140 atoms): 3,578 s on 16 vCPUs (AMD EPYC).", "r²SCAN single points in our DFT code, with a search for lower electronic states (140 atoms): 404 s on 16 vCPUs (Intel Xeon).", "PBEsol relaxation of the unit cell in our DFT code, with starts or steps proposed by the learned potential PET-MAD, and its Berry phases, 2 runs (4 atoms): 61 to 63 s each on 8 vCPUs (Intel Xeon).", "PBEsol relaxations and elastic bands of a clean wall in our DFT code, with starts or steps proposed by the learned potential PET-MAD (140 atoms): 3,989 s on 16 vCPUs (Intel Xeon).", "PBEsol single points in our DFT code, with a search for lower electronic states (140 atoms): 307 s on 16 vCPUs (Intel Xeon)."]}